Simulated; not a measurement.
{"material": "amorphous Ge₃₅As₃₃Se₃₂", "nominal_atomic_percent": {"As": 33.0, "Ge": 35.0, "Se": 32.0}, "how_its_cells_were_made": "A learned potential (a NEP) cooled 6 melts of about 100 atoms (starting temperature 1200 K) at 0.7 K/ps, under 0.3 GPa, and another, PET-MAD, annealed them. VASP, in r²SCAN+rVV10 without spin, then relaxed each glass's atoms and volume at 0 K. The melts were cooled under a load, which was chosen to bring six trial glasses near their measured densities. So fast a quench leaves more disorder than a real glass has, and the composition may really crystallise or unmix.", "cell": "Number 2 of 6. One cell's values scatter about the glass's.", "atoms_in_the_cell": {"As": 34, "Ge": 36, "Se": 33}, "structure": {"method": "A learned potential's quench, last relaxed in r²SCAN+rVV10 by our DFT code.", "cubic_cell_side_angstrom": 13.832, "positions_angstrom": {"As": [[2.63, 5.41, 13.5], [2.87, 8.31, 10.45], [8.15, 7.14, 9.63], [11.45, 12.81, 7.79], [6.44, 6.14, 0.84], [3.31, 13.27, 4.63], [4.38, 9.68, 6.4], [9.42, 1.44, 6.96], [5.89, 10.71, 4.72], [9.74, 5.73, 2.6], [4.17, 11.39, 8.24], [10.48, 3.6, 1.51], [8.54, 3.07, 5.38], [1.85, 3.61, 3.83], [9.61, 7.4, 0.76], [10.58, 11.59, 5.87], [9.77, 5.55, 13.02], [7.4, 4.72, 2.61], [13.21, 0.18, 4.61], [9.46, 6.78, 5.61], [2.96, 0.69, 2.52], [8.86, 10.07, 6.73], [12.56, 2.58, 4.81], [6.07, 8.5, 7.72], [4.83, 9.79, 10.11], [6.36, 12.54, 8.17], [11.57, 4.24, 8.03], [8.14, 2.87, 1.12], [4.27, 3.99, 10.31], [11.87, 1.99, 7.12], [10.16, 6.07, 10.64], [10.46, 8.3, 7.36], [10.59, 3.57, 10.19], [8.03, 10.89, 8.91]], "Ge": [[10.74, 9.23, 12.83], [9.73, 12.52, 12.06], [4.68, 6.51, 8.15], [7.52, 4.49, 13.14], [9.8, 12.54, 9.57], [0.19, 2.47, 11.3], [1.48, 0.61, 5.8], [1.79, 8.28, 8.1], [7.82, 4.84, 8.79], [3.61, 3.37, 12.56], [8.12, 11.52, 1.09], [4.74, 10.13, 12.76], [0.57, 13.78, 2.42], [13.6, 8.5, 1.99], [6.65, 12.83, 5.76], [13.37, 13.24, 13.01], [4.6, 10.38, 2.57], [0.64, 5.86, 3.95], [7.04, 6.97, 6.06], [10.33, 2.53, 3.72], [0.93, 5.64, 10.79], [9.14, 1.31, 10.06], [1.19, 11.08, 13.38], [7.76, 9.16, 3.66], [12.3, 8.68, 5.63], [6.37, 0.31, 12.65], [13.66, 11.74, 7.96], [4.14, 5.73, 1.55], [4.44, 6.41, 10.57], [12.99, 9.07, 10.5], [6.68, 3.78, 10.78], [0.74, 4.05, 0.71], [9.47, 4.73, 6.92], [9.06, 13.44, 5.37], [4.15, 12.61, 1.43], [3.48, 8.15, 2.1]], "Se": [[0.16, 10.47, 5.96], [12.94, 1.05, 0.93], [10.75, 9.68, 10.23], [9.69, 0.27, 3.19], [3.5, 12.35, 12.94], [13.17, 5.87, 1.93], [5.26, 2.28, 0.02], [6.61, 9.54, 1.4], [0.75, 11.42, 1.99], [4.12, 4.37, 3.53], [0.63, 10.9, 10.07], [2.7, 8.78, 13.74], [6.09, 7.36, 3.94], [13.48, 7.2, 9.08], [12.56, 0.62, 11.0], [2.05, 1.55, 12.43], [1.31, 13.64, 8.04], [0.8, 3.59, 9.35], [2.1, 2.93, 6.12], [13.11, 6.37, 5.83], [6.72, 1.52, 9.94], [6.45, 13.39, 1.49], [13.09, 8.36, 12.73], [2.63, 6.17, 7.13], [7.84, 11.16, 12.44], [5.15, 0.81, 5.34], [1.69, 8.09, 3.82], [9.06, 0.94, 12.63], [6.04, 4.87, 6.96], [6.56, 7.17, 11.49], [11.6, 8.99, 3.4], [11.36, 11.73, 13.61], [13.11, 4.38, 12.49]]}}, "density": {"method": "The volume that VASP's r²SCAN+rVV10 gave after the learned potential's quench.", "known_error": "It was about 4% under the measured density in 32 chalcogenide glasses and films.", "g_per_cm3": 4.87}, "thermal_conductivity": {"method": "Calculated by the harmonic theory of Allen and Feldman, in r²SCAN+rVV10 without spin, by our plane-wave PAW DFT code. That relaxed the cell's atoms again at its volume, to 0.003 eV/Å, and found its force constants by perturbation theory, at 300 eV and Γ. They were interpolated to 4×4×4 wavevectors. The long-ranged forces of the Born charges are left out in this cell, where the filled and empty levels at that k-point, which may be a defect's, lie within 0.5 eV, and the levels there are smeared by 0.05 eV. A mode's diffusivity sums its couplings to the others by the heat flux, and we gave that sum's delta function a Gaussian's standard deviation of 0.43 meV, which is four spacings of the lower half of the modes. The modes have Bose–Einstein statistics, and the structure is frozen at every temperature. Anharmonicity, the long free paths of sound waves, any electrons' heat and a film's interfaces are left out.", "known_error": "It usually reads low, and it failed its check on changes. For about 35 chalcogenide glasses and films at room temperature, it gave a median of about 0.75 of the measured value, and 0.6 to 1.15 for eight in ten. Most bulk selenides read about 0.7, as did Ge₂Sb₂Te₅, the best-measured film, while one laboratory's films and two Te-rich glasses mostly read high. It followed the changes among bulk Ge–Ga–Se glasses, but among like tellurides it did worse than assuming none. Other temperatures are unchecked, and many such glasses soften or crystallise below 600 K.", "at_300_k_w_per_m_k": 0.208, "along_x_y_and_z_at_300_k_w_per_m_k": [0.199, 0.213, 0.213], "by_temperature_w_per_m_k": {"100 K": 0.184, "150 K": 0.198, "200 K": 0.204, "250 K": 0.207, "300 K": 0.208, "400 K": 0.21, "500 K": 0.211, "600 K": 0.211}}, "run_times": ["r²SCAN+rVV10 relaxation, perturbation theory and Allen–Feldman sums in our DFT code (103 atoms): 911 s on 16 vCPUs (AMD EPYC)."]}